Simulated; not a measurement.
{"formula": "CaSi2", "space_group": "R-3m", "property": "Seebeck coefficient against doping and temperature", "of": {"carriers": "electrons"}, "method": {"name": "Boltzmann equation at a constant relaxation time, on HSE06's bands with spin–orbit coupling, as our own script fitted them to its levels and r²SCAN's", "program": "The DFT code and BoltzTraP2 26.3.1", "known_error": "In our tests on five undoped semimetals at 300 K, it had the wrong sign in two, and missed the measured coefficients by 8 to 79 μV/K, while it gave another, Fe₂VAl, a false gap of about 1 eV. In later tests with the DFT code on ScAs and WSi₂, whose bands overlap by over 1 eV, it had the right signs, and missed their small coefficients by up to 7 μV/K. Our only test on a doped crystal whose bands overlap by over 0.1 eV in r²SCAN was Cu₃SbSe₄, which is really a semiconductor, and there it missed measured coefficients by up to 370 μV/K. Our checks add no k-points between the lines that a note describes, so a value can occasionally be off by several times what they show, above all where many bands cross near an edge, as in a supercell."}, "notes": ["Each mass is that of one parabolic band with as many electrons and the same conductivity or Seebeck coefficient. Those are of the electrons alone, and count the undoped crystal's own among them.", "The values without an axis are for grains of all orientations side by side.", "While one sign of carrier conducts, the coefficient depends on how the relaxation time changes with energy, and not on its length. The second set of values has scattering in proportion to the density of states, which in doped crystals missed measurements by more, nearly always falling short, and sometimes had the wrong sign. Among undoped semimetals it had the measured sign in CoSi, NbP, NbAs, TaAs and ScAs, but on r²SCAN's bands not in Fe₂VAl.", "Doping only moves the Fermi level in the static crystal's bands, which is crude at 10²¹ per cm³. Phonon drag and polarons are left out, and whether the crystal can be so doped or so heated isn't calculated."], "caution": "Some of these results are doubtful; see the notes after them.", "values": {"net_doping_per_cm3": [1e+18, 1e+19, 1e+20, 1e+21], "seebeck_coefficient_microvolt_per_K": {"300 K": [-11, -10, -10, -7], "600 K": [-21, -21, -20, -15], "900 K": [-28, -28, -28, -23]}, "seebeck_coefficient_with_scattering_by_density_of_states_microvolt_per_K": {"300 K": [-9, -9, -9, -5], "600 K": [-14, -14, -14, -10], "900 K": [-12, -12, -13, -11]}, "seebeck_coefficient_by_axis_microvolt_per_K": {"a": {"300 K": [-17, -17, -16, -11], "600 K": [-33, -33, -32, -22], "900 K": [-46, -46, -45, -34]}, "c": {"300 K": [8, 8, 9, 10], "600 K": [16, 16, 16, 18], "900 K": [23, 23, 23, 25]}}, "conductivity_over_relaxation_time_1e18_per_ohm_m_s": {"300 K": [140, 140, 140, 170], "600 K": [140, 140, 140, 170], "900 K": [140, 140, 140, 170]}, "conductivity_over_relaxation_time_by_axis_1e18_per_ohm_m_s": {"a": {"300 K": [160, 160, 160, 210], "600 K": [160, 160, 160, 210], "900 K": [150, 150, 160, 210]}, "c": {"300 K": [110, 110, 110, 88], "600 K": [110, 110, 110, 88], "900 K": [110, 110, 110, 89]}}, "undoped_seebeck_coefficient_microvolt_per_K": {"300 K": -11, "600 K": -21, "900 K": -28}, "undoped_seebeck_coefficient_with_scattering_by_density_of_states_microvolt_per_K": {"300 K": -9, "600 K": -14, "900 K": -12}, "undoped_seebeck_coefficient_by_axis_microvolt_per_K": {"a": {"300 K": -17, "600 K": -33, "900 K": -46}, "c": {"300 K": 8, "600 K": 16, "900 K": 23}}, "undoped_conductivity_over_relaxation_time_1e18_per_ohm_m_s": {"300 K": 140, "600 K": 140, "900 K": 140}, "undoped_conductivity_over_relaxation_time_by_axis_1e18_per_ohm_m_s": {"a": {"300 K": 160, "600 K": 160, "900 K": 150}, "c": {"300 K": 110, "600 K": 110, "900 K": 110}}, "undoped_carriers_of_each_sign_per_cm3": {"300 K": 8.9e+20, "600 K": 9e+20, "900 K": 9.2e+20}, "fermi_level_above_the_conduction_band_bottom_eV": {"300 K": [0.29, 0.29, 0.3, 0.46], "600 K": [0.29, 0.29, 0.3, 0.45], "900 K": [0.28, 0.29, 0.3, 0.45]}, "conductivity_mass_in_electron_masses": {"300 K": [0.33, 0.33, 0.34, 0.38], "600 K": [0.34, 0.34, 0.34, 0.39], "900 K": [0.35, 0.35, 0.35, 0.4]}, "seebeck_mass_in_electron_masses": {"300 K": [0.86, 0.86, 0.83, 0.69], "600 K": [0.87, 0.86, 0.85, 0.71], "900 K": [0.86, 0.85, 0.84, 0.75]}, "highest_power_factor_over_relaxation_time_1e10_W_per_m_K2_s": {"300 K": 1.6, "600 K": 5.9, "900 K": null}, "doping_at_that_power_factor_per_cm3": {"300 K": 1e+17, "600 K": 1e+17, "900 K": null}, "seebeck_coefficient_at_that_power_factor_microvolt_per_K": {"300 K": -11, "600 K": -21, "900 K": null}, "overlap_of_these_bands_eV": 1.46}, "structure": {"cell": {"a": 3.867, "c": 30.38}, "sites": [["Ca", "6c", 0, 0, 0.0802], ["Si", "6c", 0, 0, 0.1824], ["Si", "6c", 0, 0, 0.3468]], "relaxed_in": "r²SCAN", "starting_structure": "a calculated one from the Materials Project"}, "ground_state": {"method": "r²SCAN", "program": "dft", "energy_above_hull_meV_per_atom": 0, "magnetic_order": "none"}, "notes_on_the_results": {"notes": ["The bands are r²SCAN's, corrected by a fit to HSE06's own levels at 78 k-points. Near the edges the fit misses a point that is left out of it by about 4 meV, on average.", "The bands have an overlap of 1.46 eV, against an overlap of 1.32 eV in r²SCAN with spin–orbit coupling. A narrow gap or an overlap can change much with the method, and these results with it.", "Within 0.3 eV of their bottom, the conduction bands have minima at the zone-boundary point k = (0, 0.5, 1) (3 valleys). Here k is in the reciprocal axes of the conventional cell. Valleys with a barrier of under 15 meV between them count as one. Where two bands cross, the interpolation can make the crossing look like a valley.", "The sums count the calculated bands' states within 1.2 eV of the band edges, with BoltzTraP2's limit on the Fermi function's argument (fd._FD_XMAX) set to 60. For the second set, our script finds the mean squared velocity at each energy in bins of 0.005 meV, on up to eight randomly shifted k-meshes.", "BoltzTraP2 interpolated the bands from 3,365 k-points that symmetry leaves distinct, and misses further points in and around the overlap by about 2 meV. The crystal's lattice planes lie up to 10.1 Å apart, so each k-point near a band edge was put on a line of 12 across the zone, at right angles to those planes. As a check, the sums were repeated with lines of half as many, and with a Fourier series that is smoother from one line to the next, and on a coarser mesh of the interpolated bands, each time with other random shifts. That changes the given tables of Seebeck coefficients and conductivities by 3% or less, with a coefficient's size taken as at least 86 μV/K and at most 500. Any that it changes by over 5%, or doesn't give, is null, as is an axis's coefficient wherever its conductivity is. So is any mass or power factor that rests on one, or itself changes by over 10%, or whose best doping isn't settled.", "If the real crystal has a gap, even HSE06 may leave it too narrow or closed, since the structure was relaxed without one, which can move the bonds that set it.", "The undoped crystal's own electrons and holes change the coefficient by 10 μV/K or more up to 10²¹ per cm³ at 300 K, up to 10²¹ at 600 K and up to 10²¹ at 900 K, and the second set's often at heavier doping and lower temperature too. Those values hang on the overlap, and on giving electrons and holes the same relaxation time.", "The undoped values hang on the overlap, and the coefficient above all on the assumption that electrons and holes have the same relaxation time.", "The highest power factor is sought among the dopings of 10¹⁷ to 10²¹ per cm³ that give the coefficient the carriers' own sign, and leave the Fermi level within 0.5 eV of the overlap. At 300 and 600 K it is still rising at one of those limits. At 300 and 600 K its coefficient is under 100 μV/K in size, so the carriers' own conduction of heat would leave a poor thermoelectric."]}, "run_times": {"this_property": ["r²SCAN+SOC single point with band energies, 9 runs (6 atoms, 432 k-points): from 8 s (bands at 10 k-points) to 35 s (bands at 268 k-points) on 16 vCPUs (Intel Xeon), summing to 2.7 min.", "Gaussian-process model of a hybrid's correction to the bands, 4 runs: 1 s each on 4 vCPUs (AMD EPYC), summing to 4 s.", "HSE06+SOC single point with band energies, 3 runs (6 atoms, 64 k-points, light settings): from 69 s (bands at 20 k-points) to 3.0 min (bands at 28 k-points) on 16 vCPUs (Intel Xeon), summing to 6.0 min.", "r²SCAN+SOC single point with band energies, 11 runs (6 atoms, 432 k-points): from 13 s (bands at 230 k-points) to 35 s (bands at 231 k-points) on 16 vCPUs (Intel Xeon), summing to 4.6 min.", "BoltzTraP2, band interpolation and Boltzmann transport, 3 runs (6 atoms, 10 bands): from 3.0 min (2,644 irreducible k-points) to 4.3 min (3,365 irreducible k-points) on 16 vCPUs (AMD EPYC), summing to 11 min.", "BoltzTraP2, band interpolation and Boltzmann transport (6 atoms, 10 bands, 3,365 irreducible k-points): 2.5 min on 4 vCPUs (AMD EPYC).", "BoltzTraP2, band interpolation and search for valleys (6 atoms, 10 bands, 833 irreducible k-points): 49 s on 4 vCPUs (AMD EPYC).", "Together these used 6.7 vCPU-hours."]}}